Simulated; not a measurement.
{"formula": "InAsO3", "space_group": "Pnma", "property": "spin–orbit splittings at the band edges", "method": {"name": "r²SCAN with spin–orbit coupling", "program": "dft", "known_error": "In our tests on 11 semiconductors with no atom heavier than tellurium, r²SCAN's split-off energies were typically 5% under the measured ones (in Carrier and Wei, arXiv:cond-mat/0403409), while its gaps are usually too narrow, and its spin splittings have had only one test against measurement (Sakano et al., arXiv:1205.3005)."}, "notes": ["The bands, and so the gap, were made self-consistent with spin–orbit coupling, with no atom moved.", "The crystal has an inversion, which with time reversal keeps every level twofold, so no band's spins are split.", "Coordinates of k are in the reciprocal axes of the conventional cell.", "The remaining notes are on the crystal's structure and ground state.", "The gap in r²SCAN is typically 20 to 30% too narrow, by our tests."], "values": {"r²SCAN_gap_without_the_coupling_eV": 2.6, "r²SCAN_gap_with_the_coupling_eV": 2.59, "valence_top_at": "near k = (0, 0.42, 0)", "conduction_bottom_at": "near k = (0.23, 0, 0)", "valence_spin_splitting_meV": 0, "valence_spin_splitting_coefficient_α_eV_Å": 0, "conduction_spin_splitting_meV": 0, "conduction_spin_splitting_coefficient_α_eV_Å": 0}, "structure": {"cell": {"a": 6.139, "b": 7.914, "c": 5.156}, "sites": [["In", "4a", 0, 0, 0], ["As", "4c", 0.0129, 0.25, 0.4782], ["O", "4c", 0.0629, 0.25, 0.8217], ["O", "8d", 0.1806, 0.076, 0.3668]], "relaxed_in": "r²SCAN", "starting_structure": "a calculated one from the Alexandria database"}, "ground_state": {"method": "r²SCAN", "program": "dft", "energy_above_hull_meV_per_atom": 43, "magnetic_order": "none"}, "notes_on_the_results": {"notes": ["Without the coupling, neither edge is a threefold level that lies clear of the other bands, so no split-off energy is given."]}, "run_times": {"this_property": ["r²SCAN+SOC single point with band energies (20 atoms, 36 k-points, with a search for the band edges over many further k-points): 15 s on 16 vCPUs (AMD EPYC)."]}}